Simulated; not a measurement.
{"formula": "AgInS2", "space_group": "I-42d", "property": "phonon spectrum", "method": {"name": "harmonic phonons by finite displacements in r²SCAN", "program": "The DFT code for the forces and phonopy 4.13 for the interpolation, with our own scripts for the force constants and sums", "known_error": "In our tests of r²SCAN on insulators without moments, the highest optical frequency at Γ, without any longitudinal shift, was typically 1.3% from the measured one (91 crystals) and the entropy at 298 K 1.2% (62), with nine in ten within about 6 and 4%, but one soft polar mode was 30% too low."}, "notes": ["The force constants are from frozen waves at 4 distinct wavevectors, on a superlattice that is at least 11 Å across.", "The LO–TO splitting is from Born charges and ε∞ found by perturbation theory with r²SCAN.", "The optical frequencies at Γ are without the shift of the longitudinal modes.", "The sums over the modes are given whether or not the crystal survives to each temperature, and leave out anharmonicity and thermal expansion.", "An instability between the calculated wavevectors could be missed, as could a weak one to a uniform strain.", "The Debye temperature is that of a Debye spectrum with the same mean frequency, and can lie far from the usual one, which rests on the sound waves.", "The dispersion's lines are in the reciprocal axes of the conventional cell, and run from Γ up to the wave that doubles the primitive cell. A point with * is interpolated, which is least sure for the lowest branches, and can make a real mode imaginary. At ζ = 0 the longitudinal modes have their shift for that direction.", "Wavevectors q are in the reciprocal axes of the conventional cell.", "The remaining notes are on the crystal's structure and ground state.", "r²SCAN puts Cu's and Ag's filled d levels too high, so such a compound's gap is typically 0.6 to 1.1 eV too narrow, and can close."], "structure": {"cell": {"a": 5.898, "c": 11.327}, "sites": [["Ag", "4a", 0, 0, 0], ["In", "4b", 0, 0, 0.5], ["S", "8d", 0.2619, 0.25, 0.125]], "relaxed_in": "r²SCAN", "starting_structure": "a measured one from the Crystallography Open Database"}, "values": {"has_imaginary_modes": false, "highest_frequency_cm-1": 344, "optical_frequencies_at_gamma_cm-1": [32, 32, 51, 55, 73, 73, 119, 119, 140, 192, 209, 209, 232, 272, 273, 273, 297, 315, 318, 318, 324], "highest_longitudinal_frequency_at_gamma_cm-1": 344, "frequencies_at_zone_boundary_cm-1": {"q = (0, 0, 1)": [31, 31, 45, 45, 47, 47, 56, 56, 102, 102, 127, 127, 208, 208, 219, 219, 283, 283, 285, 285, 312, 312, 334, 334], "q = (1/2, 0, 1/2)": [31, 34, 41, 46, 53, 59, 65, 70, 95, 109, 121, 128, 196, 213, 220, 221, 266, 281, 291, 298, 312, 320, 328, 329], "q = (1/2, 1/2, 0)": [32, 32, 38, 38, 42, 42, 65, 65, 106, 106, 129, 129, 203, 203, 218, 218, 270, 270, 293, 293, 314, 314, 328, 328]}, "dispersion_cm-1": {"(ζ, 0, 0)": {"ζ = 0": [0, 0, 0, 32, 32, 51, 55, 73, 73, 119, 120, 140, 192, 209, 218, 232, 272, 273, 295, 297, 315, 318, 324, 333], "ζ = 1/4*": [23, 26, 34, 37, 49, 53, 58, 71, 72, 117, 120, 137, 194, 212, 217, 228, 269, 275, 295, 299, 312, 320, 325, 331], "ζ = 1/2*": [33, 38, 38, 42, 56, 58, 62, 71, 91, 111, 119, 131, 194, 215, 220, 221, 267, 280, 291, 302, 309, 320, 328, 329], "ζ = 3/4*": [33, 38, 43, 44, 49, 54, 57, 65, 104, 104, 123, 127, 199, 212, 217, 224, 271, 284, 285, 297, 311, 316, 331, 332], "ζ = 1": [31, 31, 45, 45, 47, 47, 56, 56, 102, 102, 127, 127, 208, 208, 219, 219, 283, 283, 285, 285, 312, 312, 334, 334]}, "(ζ, ζ, 0)": {"ζ = 0": [0, 0, 0, 32, 32, 51, 55, 73, 73, 119, 120, 140, 192, 209, 218, 232, 272, 273, 295, 297, 315, 318, 324, 333], "ζ = 1/8*": [17, 21, 33, 34, 38, 52, 56, 72, 73, 118, 120, 139, 194, 209, 218, 230, 270, 274, 296, 296, 314, 318, 325, 333], "ζ = 1/4*": [29, 31, 36, 37, 53, 56, 65, 70, 73, 115, 121, 135, 197, 210, 218, 225, 267, 273, 295, 298, 312, 319, 325, 332], "ζ = 3/8*": [34, 34, 35, 36, 49, 50, 65, 66, 93, 111, 124, 133, 200, 208, 218, 220, 267, 272, 293, 296, 311, 317, 326, 330], "ζ = 1/2": [32, 32, 38, 38, 42, 42, 65, 65, 106, 106, 129, 129, 203, 203, 218, 218, 270, 270, 293, 293, 314, 314, 328, 328]}, "(0, 0, ζ)": {"ζ = 0": [0, 0, 0, 32, 32, 51, 55, 73, 73, 119, 119, 140, 209, 209, 216, 232, 272, 273, 273, 297, 318, 318, 324, 344], "ζ = 1/4*": [11, 11, 28, 33, 33, 51, 54, 72, 72, 121, 121, 138, 209, 209, 216, 230, 273, 275, 275, 296, 317, 317, 325, 343], "ζ = 1/2*": [22, 22, 35, 35, 44, 51, 61, 68, 68, 123, 123, 130, 209, 209, 216, 227, 276, 278, 278, 293, 315, 315, 328, 341], "ζ = 3/4*": [29, 29, 41, 41, 45, 48, 61, 61, 83, 118, 126, 126, 208, 208, 217, 223, 280, 281, 281, 289, 313, 313, 331, 337], "ζ = 1": [31, 31, 45, 45, 47, 47, 56, 56, 102, 102, 127, 127, 208, 208, 219, 219, 283, 283, 285, 285, 312, 312, 334, 334]}}, "density_of_states": {"bin_width_cm-1": 20, "percent_of_modes": [0, 13, 12, 9, 2, 5, 8, 0, 0, 3, 10, 4, 0, 8, 9, 8, 8, 0]}, "mean_frequency_cm-1": 171, "mean_frequency_by_element_cm-1": {"Ag": 66, "In": 123, "S": 247}, "debye_temperature_of_the_mean_frequency_K": 328, "widest_gap_cm-1": 52, "branch_groups": [{"branches": 12, "range_cm-1": [0, 140], "kinetic_energy_percent": {"Ag": 47, "In": 41, "S": 12}}, {"branches": 4, "range_cm-1": [192, 232], "kinetic_energy_percent": {"S": 90}}, {"branches": 4, "range_cm-1": [266, 302], "kinetic_energy_percent": {"S": 85, "In": 14}}, {"branches": 4, "range_cm-1": [309, 344], "kinetic_energy_percent": {"S": 88, "In": 11}}], "zero_point_energy_meV_per_atom": 31.8, "vibrational_free_energy_meV_per_atom": {"50 K": 30, "100 K": 24, "200 K": 0, "298 K": -34, "600 K": -182, "1000 K": -437}, "vibrational_entropy_J_per_K_mol_atoms": {"50 K": 7.7, "100 K": 16.2, "200 K": 29.1, "298 K": 38.0, "600 K": 54.7, "1000 K": 67.3}, "isochoric_heat_capacity_J_per_K_mol_atoms": {"50 K": 9.4, "100 K": 15.4, "200 K": 21.3, "298 K": 23.1, "600 K": 24.5, "1000 K": 24.8}, "isochoric_specific_heat_at_298_K_J_per_g_K": 0.322, "mean_on_site_force_constant_N_per_m": {"Ag": 42, "In": 155, "S": 128}, "rms_displacement_along_one_axis_at_298_K_Å": {"Ag": 0.186, "In": 0.122, "S": 0.129}, "rms_displacement_along_one_axis_at_0_K_Å": {"Ag": 0.057, "In": 0.043, "S": 0.055}, "rms_displacement_by_axis_at_298_K_Å": {"Ag": {"c": 0.191, "perpendicular to c": 0.183}, "In": {"c": 0.119, "perpendicular to c": 0.124}, "S": {"c": 0.134, "perpendicular to c": 0.126}}}, "measured": ["Measured: Debye temperature 201 K (chalcopyrite)."], "ground_state": {"method": "r²SCAN", "program": "dft", "energy_above_hull_meV_per_atom": 0, "magnetic_order": "none"}, "notes_on_the_results": {"notes": ["The zone's boundary is listed only where a wave doubles the cell. The softest mode there has 85% of its kinetic energy on Ag and 13% on S, and moves the atoms mostly perpendicular to c. Ag moves furthest."]}, "run_times": {"this_property": ["r²SCAN single point (8 atoms, 256 k-points): 20 s on 4 vCPUs (AMD EPYC).", "r²SCAN single point, 31 runs: from 8 s (8 atoms, 256 k-points) to 47 s (16 atoms, 128 k-points) on 16 vCPUs, summing to 11 min.", "r²SCAN DFPT permittivity and Born charges with their ground state, 2 runs (8 atoms): 4.0 min (147 k-points, 256-point k-mesh for the field's response in a reduced basis) and 16 min (432 k-points, 1,344-point k-mesh for the field's response in a reduced basis) on 16 vCPUs.", "phonopy, phonon spectrum and thermal properties from given force constants (8 atoms): 3 s on 4 vCPUs (AMD EPYC).", "phonopy, phonon density of states from given force constants (8 atoms): 2 s on 4 vCPUs (AMD EPYC).", "phonopy, phonon dispersion from given force constants (8 atoms): 2 s on 4 vCPUs (AMD EPYC).", "Together these used 8.2 vCPU-hours."]}}